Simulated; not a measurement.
{"material": "amorphous Al₄₁Ca₂₇Ge₂₁Si₁₁ oxide", "family": "silicate glasses and oxynitrides", "design": {"base": "Al", "second": "Ca", "second_percent": 27, "third": "Si", "third_percent": 11, "fourth": "Ge", "fourth_percent": 21, "nitrogen": 0}, "nominal_atomic_percent": {"Al": 16.24, "Ca": 10.69, "Ge": 8.32, "O": 60.4, "Si": 4.36}, "method": "One cell of this glass, which learned potentials quenched from the melt and DFT then relaxed. One cell's values scatter about the glass's. Springs kept the hot anions from pairing. So fast a quench leaves more disorder than a real glass has, and the composition may really crystallise or unmix. VASP then calculated the cells in r²SCAN+rVV10 at one k-point, without spin. A cell counts as relaxed if no force is over 0.15 eV/Å. A learned potential proposes how the ions follow a strain or a field, and directions in which it slides are pinned. That can leave one cell's modulus a fifth too high. The moduli are Voigt's averages, an upper bound. Neighbours are counted within 1.32 times the cation's usual distance to its three nearest anions, and their means are over the cations. The mean bond length averages each kind of bond's median. The formation energy is from the elements' crystals and molecules, whose runs had their own cutoff and k-meshes, with no correction. The electrons' responses are plain r²SCAN's. The spectrum is of independent electrons on a finer mesh, with the empty bands raised by HSE06's shift. Tauc's line is fitted where α is 30,000 to 200,000 per cm, and no gap is given where it ends well below the cells' lowest transitions. The index is at 633 nm, from ε∞ in a finite field, with that spectrum's dispersion.", "check_against_measurements": {"summary": "Against measurements on dense films and bulk glasses of oxides and oxynitrides, this method's mean error, and its root-mean-square error in a change, were: density 1% low and 5% (45 cases); Young's modulus 18% low and 21% (29 cases); index 1% high and 3% (34 cases); dielectric constant κ 3% low and 37% (76 cases); Tauc gap 13% low and 23% (31 cases, and 1 with no value). Over amorphous materials of all sorts, they were 1% high and 2% for 50 bond lengths, and 1% high and 13% for 53 coordination numbers. No formation energy or thermal conductivity was compared.", "properties": {"density": {"bar": "met", "least_change_taken_as_resolved": "12%"}, "Young's modulus": {"bar": "missed, with an error in a change of 21% (23% among films), against a bar of 11% and 64% for predicting no change", "least_change_taken_as_resolved": "26%"}, "refractive index": {"bar": "missed, with an error in a change of 4.1% among films, against a bar of 3.5% and 19% for predicting no change", "least_change_taken_as_resolved": "7%"}, "dielectric constant κ": {"bar": "missed, with an error in a change of 37% (45% among films), against a bar of 15% and 90% for predicting no change", "least_change_taken_as_resolved": "45%"}, "Tauc gap": {"bar": "missed, with an error in a change of 23%, against a bar of 9% and 39% for predicting no change", "least_change_taken_as_resolved": "26%"}, "mean bond length": {"bar": "missed, with an error in a change of 2.7% among films, against a bar of 2% and 22% for predicting no change", "least_change_taken_as_resolved": "4%"}, "mean coordination number": {"bar": "missed, with an error in a change of 13% (15% among films), against a bar of 10% and 69% for predicting no change", "least_change_taken_as_resolved": "17%"}}}, "atoms_in_the_cell": {"Al": 16, "Ca": 11, "Ge": 8, "O": 61, "Si": 5}, "density_g_per_cm3": 3.27, "youngs_modulus_gpa": 87.634, "mean_coordination": 4.725, "mean_bond_length_angstrom": 1.982, "formation_energy_ev_per_atom": -2.925, "bulk_modulus_gpa": 82.294, "shear_modulus_gpa": 33.132, "failures": [], "structure_from_the_learned_potential": {"cubic_cell_side_angstrom": 10.937, "positions_angstrom": {"Al": [[10.236, 2.422, 1.044], [4.802, 2.81, 8.082], [8.9, 0.19, 2.306], [6.036, 10.063, 1.722], [6.725, 3.895, 10.367], [7.238, 9.757, 7.913], [3.472, 0.852, 9.49], [6.952, 7.601, 5.719], [1.328, 10.18, 9.945], [10.663, 7.829, 5.392], [1.183, 0.164, 2.025], [1.931, 7.377, 3.563], [1.437, 7.554, 7.868], [0.888, 2.867, 5.422], [4.897, 8.982, 9.994], [7.526, 1.541, 8.184]], "Ca": [[7.65, 7.368, 10.781], [5.246, 6.642, 2.864], [10.557, 8.34, 1.397], [4.083, 10.02, 7.18], [6.751, 5.229, 7.599], [1.865, 6.782, 10.742], [0.089, 5.059, 3.199], [7.766, 3.899, 2.405], [0.066, 2.106, 8.519], [6.67, 10.891, 4.934], [2.162, 3.3, 10.903]], "Ge": [[3.179, 2.231, 3.447], [5.699, 3.351, 4.922], [9.109, 7.083, 7.917], [9.932, 4.982, 10.513], [8.883, 2.321, 5.528], [3.745, 6.775, 5.947], [10.734, 10.872, 4.904], [3.578, 9.866, 3.586]], "O": [[8.034, 0.149, 9.198], [8.345, 8.435, 8.698], [1.808, 5.912, 8.391], [9.083, 0.611, 5.075], [4.437, 10.172, 5.024], [0.886, 1.764, 1.405], [7.326, 2.554, 4.714], [4.205, 7.364, 10.144], [10.588, 10.551, 9.345], [3.214, 5.159, 6.302], [1.307, 6.784, 2.072], [9.516, 8.06, 4.124], [5.683, 5.122, 9.569], [1.253, 3.582, 6.962], [5.685, 9.154, 8.455], [6.712, 0.478, 7.126], [7.388, 10.446, 2.8], [8.178, 6.576, 6.478], [4.191, 2.054, 10.517], [0.869, 6.692, 4.767], [0.196, 9.469, 5.756], [8.855, 5.608, 3.321], [3.727, 2.863, 1.928], [6.985, 7.406, 3.996], [3.539, 10.101, 9.834], [9.003, 1.925, 2.2], [2.685, 0.538, 3.074], [9.6, 1.774, 10.428], [3.429, 5.156, 0.23], [4.545, 2.061, 4.541], [3.361, 3.748, 8.527], [0.22, 3.995, 9.706], [7.323, 9.173, 6.223], [10.465, 4.156, 1.221], [5.79, 4.587, 3.773], [8.813, 5.647, 8.859], [10.631, 10.73, 3.085], [8.834, 2.399, 7.291], [6.166, 3.104, 0.882], [6.185, 9.213, 0.222], [1.762, 1.022, 9.583], [3.537, 7.005, 4.225], [5.567, 3.57, 6.642], [8.428, 7.754, 1.805], [8.241, 4.479, 0.039], [10.175, 3.323, 4.922], [0.814, 1.144, 5.642], [1.438, 8.552, 9.25], [5.266, 0.708, 1.634], [1.907, 3.246, 4.042], [2.004, 9.137, 3.475], [6.511, 2.795, 8.943], [9.217, 10.382, 0.711], [5.461, 6.824, 6.317], [2.81, 7.993, 6.805], [4.718, 9.122, 2.5], [10.695, 7.359, 7.161], [5.91, 6.156, 0.867], [1.228, 9.915, 0.767], [10.355, 6.667, 10.772], [4.159, 1.212, 7.943]], "Si": [[9.359, 0.163, 10.199], [4.905, 2.117, 1.026], [2.361, 4.615, 7.594], [8.448, 7.164, 3.286], [4.75, 5.931, 10.697]]}}, "structure_relaxed_by_dft": {"cubic_cell_side_angstrom": 10.928, "positions_angstrom": {"Al": [[10.221, 2.43, 1.039], [4.799, 2.808, 8.073], [8.886, 0.189, 2.311], [6.024, 10.057, 1.731], [6.719, 3.895, 10.361], [7.233, 9.757, 7.901], [3.465, 0.858, 9.479], [6.948, 7.59, 5.718], [1.329, 10.174, 9.936], [10.661, 7.819, 5.391], [1.171, 0.172, 2.015], [1.936, 7.359, 3.567], [1.451, 7.546, 7.861], [0.875, 2.878, 5.418], [4.897, 8.986, 9.989], [7.514, 1.539, 8.188]], "Ca": [[7.651, 7.381, 10.775], [5.242, 6.633, 2.849], [10.554, 8.333, 1.414], [4.084, 10.011, 7.173], [6.794, 5.198, 7.588], [1.874, 6.794, 10.738], [0.097, 5.047, 3.191], [7.753, 3.895, 2.407], [0.064, 2.105, 8.504], [6.669, 10.882, 4.933], [2.152, 3.304, 10.903]], "Ge": [[3.154, 2.236, 3.444], [5.681, 3.352, 4.917], [9.119, 7.083, 7.914], [9.929, 4.985, 10.494], [8.861, 2.317, 5.528], [3.753, 6.75, 5.944], [10.728, 10.862, 4.898], [3.562, 9.86, 3.588]], "O": [[8.018, 0.141, 9.196], [8.339, 8.434, 8.689], [1.824, 5.91, 8.384], [9.072, 0.604, 5.075], [4.437, 10.165, 5.02], [0.881, 1.771, 1.4], [7.306, 2.541, 4.704], [4.212, 7.369, 10.139], [10.576, 10.533, 9.336], [3.206, 5.132, 6.283], [1.315, 6.776, 2.069], [9.525, 8.054, 4.112], [5.68, 5.118, 9.545], [1.238, 3.58, 6.963], [5.683, 9.153, 8.452], [6.713, 0.481, 7.117], [7.377, 10.432, 2.805], [8.19, 6.578, 6.469], [4.177, 2.05, 10.516], [0.872, 6.676, 4.768], [0.182, 9.462, 5.771], [8.852, 5.599, 3.319], [3.715, 2.872, 1.929], [6.98, 7.394, 3.995], [3.537, 10.101, 9.841], [8.992, 1.926, 2.196], [2.664, 0.538, 3.069], [9.59, 1.775, 10.415], [3.427, 5.157, 0.222], [4.518, 2.063, 4.544], [3.357, 3.736, 8.524], [0.225, 3.989, 9.687], [7.321, 9.165, 6.215], [10.469, 4.161, 1.212], [5.784, 4.588, 3.761], [8.825, 5.636, 8.849], [10.617, 10.726, 3.076], [8.817, 2.401, 7.295], [6.157, 3.107, 0.885], [6.183, 9.214, 0.229], [1.753, 1.019, 9.564], [3.544, 6.986, 4.219], [5.573, 3.566, 6.642], [8.428, 7.746, 1.801], [8.239, 4.466, 0.037], [10.151, 3.329, 4.927], [0.822, 1.153, 5.618], [1.447, 8.551, 9.235], [5.253, 0.712, 1.655], [1.885, 3.265, 4.034], [1.991, 9.117, 3.498], [6.499, 2.789, 8.944], [9.204, 10.378, 0.715], [5.47, 6.797, 6.32], [2.819, 7.981, 6.794], [4.696, 9.111, 2.489], [10.705, 7.354, 7.158], [5.92, 6.143, 0.857], [1.227, 9.908, 0.767], [10.355, 6.675, 10.756], [4.155, 1.21, 7.932]], "Si": [[9.348, 0.16, 10.189], [4.895, 2.119, 1.033], [2.358, 4.603, 7.59], [8.445, 7.158, 3.286], [4.754, 5.928, 10.679]]}}, "run_times": ["melt and quench on the learned potential PET-MAD-S 1.6 (with VASP's single points, to correct its pressure), 6 runs (96 to 101 atoms): 6,044 to 7,445 s each on 4 vCPUs (AMD EPYC).", "r²SCAN+rVV10 relaxation in VASP, 6 runs (96 to 101 atoms): 438 to 853 s each on 16 vCPUs (AMD EPYC, Intel Xeon).", "r²SCAN response to a field in VASP, 4 runs (96 to 101 atoms): 1,383 to 2,204 s each on 16 vCPUs (AMD EPYC, Intel Xeon).", "r²SCAN+rVV10 force constants in VASP, 4 runs (96 to 101 atoms): 1,216 to 1,330 s each on 16 vCPUs (AMD EPYC, Intel Xeon).", "r²SCAN+rVV10 elastic constants in VASP, 6 runs (96 to 101 atoms): 1,458 to 2,169 s each on 16 vCPUs (AMD EPYC, Intel Xeon).", "HSE06 levels in VASP, 4 runs (96 to 101 atoms): 179 to 281 s each on 16 vCPUs (AMD EPYC, Intel Xeon).", "r²SCAN optical spectrum in VASP, 4 runs (96 to 101 atoms): 698 to 1,177 s each on 16 vCPUs (AMD EPYC, Intel Xeon)."]}